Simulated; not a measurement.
{"formula": "Y2GaSe", "space_group": "R-3m", "property": "relaxed structure and formation energy", "method": {"name": "r²SCAN", "program": "dft", "known_error": "On compounds other than oxides and halides in our tests, it missed measured formation enthalpies by 0.06 eV per atom and volumes by 1.6% on average. Its competing phases and elements may have used any of our builds. Put on one zero, their energies agreed within 0.13 meV per atom in nine of ten, but about one magnetic run in fifty ended in another state."}, "notes": ["A learned potential took the relaxation's first steps, and DFT finished it. No distortion of lower symmetry was looked for, except any that an order of spins or orbitals brings, so the crystal may be unstable against one.", "The hull is built from a list of measured and predicted phases of these elements, in the same method. Most of those were relaxed by a learned potential and then loosely by DFT, which in a few left the potential's cell as it was.", "In our tests the cohesive energies of 22 transition metals missed by 0.4 eV per atom on average, and a compound carries its elements' errors in proportion.", "The states at the Fermi level are averaged over about 0.1 eV.", "The formation energy is relative to hcp Y (ferromagnetic in r²SCAN, unlike the real metal; the moments lower that metal by about 40 meV per Y atom), α-Ga and trigonal Se."], "structure": {"cell": {"a": 3.969, "c": 21.841}, "sites": [["Y", "6c", 0, 0, 0.2493], ["Ga", "3a", 0, 0, 0], ["Se", "3b", 0, 0, 0.5]], "relaxed_in": "r²SCAN", "before_relaxation": {"source": "a calculated one from the Alexandria database", "space_group": "R-3m", "cell": {"a": 3.968, "c": 21.982}, "sites": [["Y", "6c", 0, 0, 0.2486], ["Ga", "3a", 0, 0, 0], ["Se", "3b", 0, 0, 0.5]]}}, "values": {"formation_energy_eV_per_atom": -1.368, "energy_above_hull_meV_per_atom": 71, "cohesive_energy_eV_per_atom": 4.77, "band_gap_eV": 0.0, "states_at_fermi_level_per_eV_per_atom": 0.35, "unenhanced_sommerfeld_coefficient_mJ_per_K2_per_mol_of_atoms": 0.82, "density_g_per_cm3": 5.46, "volume_Å3_per_atom": 24.83, "magnetic_order": "none", "dimensions_of_bonding": 3, "is_polar": false, "nearest_neighbours_Å": {"Y–Se": 2.92, "Y–Ga": 2.94}, "neighbours": {"Y": "3 Se at 2.92 Å and 3 Ga at 2.94 Å", "Ga": "6 Y at 2.94 Å [octahedron, angles 85 to 95°]", "Se": "6 Y at 2.92 Å [SeY₆ octahedron, angles 86 to 94°]"}, "shortest_distances_of_other_pairs_Å": {"Y–Y": 3.97, "Ga–Ga": 3.97}, "lowest_mixture_of_other_formulas": [{"formula": "Y3GaSe2", "space_group": "Immm", "share_of_atoms": 0.75, "formation_energy_eV_per_atom": -1.655, "structure_is_from": "Alexandria"}, {"formula": "YGa", "space_group": "Cmcm", "share_of_atoms": 0.25, "formation_energy_eV_per_atom": -0.764, "structure_is_from": "the Materials Project"}], "energy_above_that_mixture_meV_per_atom": 64}, "notes_on_the_results": {"notes": ["Through its 3 Se, Y shares edges with 3 Y, and corners with 9 Y (Y–Se–Y 86 to 180°). That count leaves out Ga.", "The crystal lies 71 meV per atom above another structure of this formula, one from Alexandria in space group Cmcm. That structure has a formation energy of −1.439 eV per atom and 23.9 Å³ per atom, and is listed with 8 atoms in its primitive cell. On its own mesh of k-points, that structure's gap is zero in r²SCAN.", "No lower state came from starting with parallel or opposed spins."]}, "run_times": {"relaxation_and_ground_state": ["The learned potential PET-MAD, first guess at the structure, which DFT may not use (4 atoms): 9 s on 4 vCPUs (AMD EPYC).", "r²SCAN single point, 6 runs: from 8 s (4 atoms, 392 k-points, light settings) to 15 s (8 atoms, 196 k-points, spin-polarised, light settings) on 4 vCPUs (Intel Xeon), summing to 65 s.", "r²SCAN single point, 2 runs (8 atoms, 196 k-points, spin-polarised, light settings): 10 to 15 s each on 16 vCPUs (Intel Xeon).", "r²SCAN relaxation (4 atoms, 400 k-points, 5 steps): 15 s on 4 vCPUs (Intel Xeon).", "r²SCAN relaxation (4 atoms, 2,646 k-points, 4 steps): 10 s on 16 vCPUs (Intel Xeon).", "r²SCAN single point with band energies (4 atoms, 500 k-points, bands at 276 k-points): 17 s on 4 vCPUs (Intel Xeon).", "Together these used 16 vCPU-minutes."]}}